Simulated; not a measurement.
{"formula": "Cr2RhTe6", "space_group": "P-31m", "property": "relaxed structure and formation energy", "method": {"name": "r²SCAN+rVV10", "program": "dft", "known_error": "On layered crystals in our tests, it missed measured formation enthalpies by 0.08 eV per atom and volumes by 1.9% on average. Its competing phases and elements may have used any of our builds. Put on one zero, their energies agreed within 0.13 meV per atom in nine of ten, but about one magnetic run in fifty ended in another state."}, "notes": ["A learned potential took the relaxation's first steps, and DFT finished it. No distortion of lower symmetry was looked for, except any that an order of spins or orbitals brings, so the crystal may be unstable against one.", "The values with spin–orbit coupling rest on a further run, with no atom moved and the spins started along c. All the others leave it out.", "The hull is built from a list of measured and predicted phases of these elements, in the same method. Most of those were relaxed by a learned potential and then loosely by DFT, which in a few left the potential's cell as it was.", "In our tests the cohesive energies of 22 transition metals missed by 0.4 eV per atom on average, and a compound carries its elements' errors in proportion.", "The states at the Fermi level are averaged over about 0.1 eV.", "Our list of phases has no other structure of this formula, so none was compared.", "r²SCAN+rVV10 can give a metal moments that are too large, or that the real one lacks, and can choose the wrong order."], "values": {"formation_energy_eV_per_atom": -0.368, "energy_above_hull_meV_per_atom": 54, "cohesive_energy_eV_per_atom": 3.52, "band_gap_eV": 0.0, "states_at_fermi_level_per_eV_per_atom": 0.48, "unenhanced_sommerfeld_coefficient_mJ_per_K2_per_mol_of_atoms": 1.14, "density_g_per_cm3": 7.05, "volume_Å3_per_atom": 25.47, "magnetic_order": "antiferromagnetic", "kind_of_order_is_decided_in_this_method": true, "net_moment_μB_per_formula_unit": 0.0, "formation_energy_with_spin_orbit_eV_per_atom": -0.372, "band_gap_with_spin_orbit_eV": 0.0, "states_at_fermi_level_with_spin_orbit_per_eV_per_atom": 0.5, "dimensions_of_bonding": 2, "is_polar": false, "nearest_neighbours_Å": {"Rh–Te": 2.66, "Cr–Te": 2.7}, "neighbours": {"Cr": "6 Te at 2.70 Å [CrTe₆ octahedron]", "Rh": "6 Te at 2.66 Å [RhTe₆ octahedron]", "Te": "1 Rh at 2.66 Å and 2 Cr at 2.70 Å"}, "shortest_distances_of_other_pairs_Å": {"Cr–Cr": 3.86, "Cr–Rh": 3.86}, "lowest_mixture_of_other_formulas": [{"formula": "Cr5Te8", "space_group": "C2/m", "share_of_atoms": 0.578, "formation_energy_eV_per_atom": -0.442, "structure_is_from": "the Materials Project"}, {"formula": "Rh3Te8", "space_group": "R-3", "share_of_atoms": 0.407, "formation_energy_eV_per_atom": -0.411, "structure_is_from": "the Materials Project"}, {"formula": "Te", "share_of_atoms": 0.015}], "energy_above_that_mixture_meV_per_atom": 54}, "structure": {"cell": {"a": 6.691, "c": 5.913}, "sites": [["Cr", "2c", "1/3", "2/3", 0], ["Rh", "1a", 0, 0, 0], ["Te", "6k", 0.3293, 0, 0.253]], "relaxed_in": "r²SCAN+rVV10", "before_relaxation": {"source": "a calculated one from the Alexandria database", "space_group": "P-31m", "cell": {"a": 6.658, "c": 6.035}, "sites": [["Cr", "2c", "1/3", "2/3", 0], ["Rh", "1a", 0, 0, 0], ["Te", "6k", 0.3329, 0, 0.2521]]}}, "notes_on_the_results": {"notes": ["Through its 6 Te, Cr shares edges with 3 Cr and 3 Rh. Through its 6 Te, Rh shares edges with 6 Cr.", "The strongest bonds, judged by their lengths, form layers, and the shortest contact between those is Te–Te at 3.66 Å.", "The formation energy is relative to antiferromagnetic bcc Cr, fcc Rh and trigonal Te."]}, "run_times": {"relaxation_and_ground_state": ["The learned potential PET-OMat, first guess at the structure, which DFT may not use (9 atoms): 10 s on 4 vCPUs (AMD EPYC).", "r²SCAN+rVV10 single point, 10 runs (9 atoms): from 8 s (150 k-points, light settings) to 16 s (150 k-points, spin-polarised, light settings) on 4 vCPUs (AMD EPYC), summing to 2.1 min.", "r²SCAN+rVV10 single point, 9 runs (18 atoms, spin-polarised, light settings): from 6 s (48 k-points) to 23 s (96 k-points) on 16 vCPUs (AMD EPYC), summing to 1.9 min.", "r²SCAN+rVV10 relaxation, 4 runs (spin-polarised): from 16 s (9 atoms, 8×8×8 k-mesh, 2 steps) to 40 s (18 atoms, 256 k-points, 5 steps) on 16 vCPUs (AMD EPYC), summing to 1.7 min.", "r²SCAN+rVV10 single point with band energies (18 atoms, 256 k-points, bands at 72 k-points, spin-polarised): 42 s on 16 vCPUs (AMD EPYC).", "r²SCAN+rVV10 single point with density of states (18 atoms, 48 k-points, 384-point k-mesh for the density of states, spin-polarised): 23 s on 16 vCPUs (AMD EPYC).", "r²SCAN+rVV10+SOC single point with density of states (18 atoms, 48 k-points, 384-point k-mesh for the density of states): 64 s on 16 vCPUs (AMD EPYC).", "Together these used 1.7 vCPU-hours."]}}